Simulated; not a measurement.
{"formula": "GaAlCrF6", "space_group": "C2", "property": "Bader charges", "method": {"name": "r²SCAN+U (U = 1 eV on Cr), with Bader's analysis of the density", "program": "our DFT code", "known_error": "In our tests on over 100 crystals, our DFT code's and VASP's mean charges of an element differed by 0.01 e in the median, and by about 0.3 e at most, in perchlorates, where our DFT code's match a calculation with all the electrons."}, "notes": ["A Bader charge is not an oxidation state: in a salt it's usually smaller, and in an alloy it also counts how the atoms share the space.", "Our own script averages the atoms' charges, and gives any maximum of the density on a bond between two like atoms of a non-metal or metalloid to those atoms.", "The remaining notes are on the crystal's structure and ground state.", "In our tests on five chlorides and bromides, the gap in r²SCAN with a U was up to 1.5 eV too narrow. We have tested no fluoride, whose gap may be several eV too narrow.", "r²SCAN+U can choose the wrong magnetic order, or give one to a crystal that really has none."], "caution": "The crystal's structure or ground state is in some doubt; see the notes after the results.", "values": {"mean_charges_e": {"Ga": 0.94, "Al": 2.63, "Cr": 1.6, "F": -0.86}, "mean_basin_volumes_Å3": {"Ga": 24.2, "Al": 3.0, "Cr": 11.5, "F": 15.5}}, "structure": {"cell": {"a": 5.582, "b": 8.828, "c": 5.471, "beta": 90.83}, "sites": [["Ga", "2a", 0, 0, 0], ["Al", "2b", 0, 0.3118, 0.5], ["Cr", "2b", 0, 0.6501, 0.5], ["F", "4c", 0.1147, 0.4693, 0.6887], ["F", "4c", 0.1252, 0.176, 0.7085], ["F", "4c", 0.215, 0.8043, 0.6592]], "relaxed_in": "r²SCAN+U (U = 1 eV on Cr)", "starting_structure": "a calculated one from the Alexandria database"}, "ground_state": {"method": "r²SCAN+U", "program": "our DFT code", "energy_above_hull_meV_per_atom": 162, "magnetic_order": "ferromagnetic", "kind_of_order_is_decided_in_this_method": false}, "notes_on_the_results": {"notes": ["The basins leave out 2% of the cell, where the density is under 0.001 electrons per bohr³.", "The remaining notes are on the crystal's structure and ground state.", "The magnetic order is undecided, since the lowest states are too close to rank with confidence.", "The gap depends on the order: in r²SCAN+U and on the same k-points, another state, with opposed spins and no net moment, has a gap that is 0.07 eV wider."]}, "run_times": {"this_property": ["Our DFT code, r²SCAN+U single point with Bader charges (9 atoms, 360 k-points, spin-polarised): 30 s on 16 vCPUs (AMD EPYC)."]}}